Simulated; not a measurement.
{"formula": "Cu2HgSnTe4", "space_group": "I-42m", "property": "vacancy", "of": {"defect": "Hg vacancy", "charge": 0}, "method": {"name": "r²SCAN+rVV10 supercell, relaxed in a fixed cell", "program": "dft", "known_error": "In 25 pure metals the vacancy's energy was 0.3 eV from the measured one on average and up to 1.1 eV off; no alloy or metallic compound was checked, and of magnetic compounds only two oxides, whose O vacancies were 0.3 and 0.9 eV too high."}, "notes": ["It is in a supercell of 48 atoms that repeats every 11.6 Å.", "In the compound the chemical potential of Hg is at most its element's, and wherever it is lower, the vacancy costs less by as much.", "The values leave out spin–orbit coupling.", "The remaining notes are on the crystal's structure and ground state.", "r²SCAN+rVV10 puts Cu's and Ag's filled d levels too high, so such a compound's gap is typically 0.6 to 1.1 eV too narrow, and can close."], "caution": "Some of these results are doubtful; see the notes after them.", "structure": {"cell": {"a": 6.22, "c": 12.295}, "sites": [["Cu", "4d", 0, 0.5, 0.25], ["Hg", "2a", 0, 0, 0], ["Sn", "2b", 0, 0, 0.5], ["Te", "8i", 0.2476, 0.2476, 0.3574]], "relaxed_in": "r²SCAN+rVV10", "starting_structure": "a calculated one from the Materials Project"}, "values": {"formation_energy_with_its_atom_put_in_its_element_eV": 0.81, "the_same_with_no_atom_moved_eV": 1.18, "element_as": "solid Hg (space group R-3m)", "change_of_net_moment_muB": 0.0}, "ground_state": {"method": "r²SCAN+rVV10", "program": "dft", "energy_above_hull_meV_per_atom": 2, "magnetic_order": "none"}, "notes_on_the_results": {"notes": ["Relaxing moves the nearest atoms: 4 Te by 0.27 Å inwards on average.", "The defect shifts the Fermi level of so small a cell, so the energy can lie 0.5 eV above a lone defect's.", "A learned potential (PET-OMat) gave DFT its first guess, and found no other low minimum by pushing the atoms around this vacancy."]}, "run_times": {"this_property": ["The learned potential PET-OMat, relaxations of a supercell with a vacancy (47 atoms, 1 defect position): 23 s on 16 vCPUs (AMD EPYC).", "r²SCAN+rVV10 relaxation in a fixed cell, 2 runs (12 k-points, 5 steps): 79 s (48 atoms) and 88 s (47 atoms) on 16 vCPUs (AMD EPYC).", "r²SCAN+rVV10 single point, 5 runs: from 37 s (47 atoms, 12 k-points) to 5.6 min (47 atoms, 120 k-points) on 16 vCPUs (AMD EPYC), summing to 10 min.", "r²SCAN+rVV10 single point (8 atoms, 72 k-points): 27 s on 4 vCPUs (AMD EPYC).", "Together these used 3.7 vCPU-hours.", "Its runs, timed or not, include those on the perfect crystal, but not any shared ones behind its element's energy."]}}